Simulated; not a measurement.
{"formula": "Mn2Ir6B", "space_group": "Fm-3m", "property": "magnetic ground state among collinear orders", "method": {"name": "r²SCAN", "program": "dft", "known_error": "On metals of V to Ni other than oxides and halides in our tests, it told rightly whether a magnet has a net moment or is an antiferromagnet in 82 of 96, made strong magnets' net moments 14% too large on average, and gave moments to 13 of 22 that have no magnetic order. Its competing phases and elements may have used any of our builds. Put on one zero, their energies agreed within 0.13 meV per atom in nine of ten, but about one magnetic run in fifty ended in another state."}, "notes": ["The moments are spins alone, and a site's is that within a sphere whose radius is about 0.4 of its atom's shortest bond.", "The values with spin–orbit coupling rest on a further run, with no atom moved and the spins started along c. All the others leave it out.", "Plain r²SCAN's moments in the antiferromagnetic metals that we tested were about right where the measured ones are large, but 1 to 2 μB too high where those are about 2 μB or less. Plain r²SCAN also gives moments, small or large, to many metals that have no magnetic order."], "caution": "Some of these results are doubtful; see the notes after them.", "values": {"magnetic_order": "antiferromagnetic", "kind_of_order_is_decided_in_this_method": true, "net_moment_μB_per_formula_unit": 0.0, "site_moments_μB": {"Mn": [3.91, -3.91], "Ir": [0.05, -0.05, 0.0]}, "with_spin_orbit": {"sizes_of_spin_moments_μB": {"Mn": 3.9}}, "without_it_on_the_same_k_points": {"sizes_of_spin_moments_μB": {"Mn": 3.9}}, "list_of_orders": [{"order": "the ground state's order (spins opposed in 1/3 of the Mn–Mn pairs at 3.94 Å)", "energy_meV_per_magnetic_atom": -24}, {"order": "parallel spins", "energy_meV_per_magnetic_atom": 0}, {"order": "spins opposed in half of the Mn–Mn pairs at 3.94 Å", "energy_meV_per_magnetic_atom": 2.9}, {"order": "spins opposed in 2/3 of the Mn–Mn pairs at 3.94 Å", "energy_meV_per_magnetic_atom": 21}, {"order": "spins opposed in all of the Mn–Mn pairs at 3.94 Å", "energy_meV_per_magnetic_atom": 155}]}, "structure": {"cell": {"a": 7.885}, "sites": [["Mn", "8c", 0.25, 0.25, 0.25], ["Ir", "24e", 0.2603, 0, 0], ["B", "4a", 0, 0, 0]], "relaxed_in": "r²SCAN", "starting_structure": "a calculated one from the Alexandria database"}, "ground_state": {"method": "r²SCAN", "program": "dft", "energy_above_hull_meV_per_atom": 35}, "notes_on_the_results": {"notes": ["By their coarse meshes of k-points, the list's energies can be several meV off.", "Spins are opposed in 1/3 of the Mn–Mn pairs at 3.94 Å and in 2/3 at 5.58 Å. The spins form alternating (100) layers, 3.9 Å apart.", "This is the lowest state found from six collinear starts. The list's distances and energies, per Mn, are from rougher runs with fewer k-points, on the structure relaxed from parallel spins. With the two compared states relaxed and with the full k-points, this state lies 22 meV per Mn below parallel spins. The list leaves out further states, from +28 up."]}}